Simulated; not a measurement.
{"material": "amorphous Ta₀.₆Hf₀.₄O₂.₃ on Ge₇Sn", "family": "amorphous insulators on silicon, germanium and other cubic channels", "design": {"channel": "Ge7Sn", "host": "Ta", "guest": "Hf", "share": 0.4, "nitrogen": 0}, "what": "one periodic stack of amorphous Ta₀.₆Hf₀.₄O₂.₃ and Ge₇Sn(001), with two interfaces", "formula": "Hf16Sn12Ta24Ge76O108", "method": "A stack is periodic, with two abrupt interfaces on Ge₇Sn(001), and has no native oxide, interlayer, hydrogen or fixed charge. The insulator has just enough extra anions to take the electrons of the faces' cut bonds. The channel is an unstrained, ordered cell of eight atoms, and not a random alloy. The insulator was melted and quenched between the faces by the learned potential PET-MAD, with every mass set to 25 u, under restraints that keep the channel whole, its back bonds free of anions, the anions apart and the film unpolarised. Then r²SCAN relaxed it for up to about eight steps at one k-point, with the channel's inner planes held, and lined up the two sides by the potentials at their atoms. The insulator's edges are medians over 6 cells of the glass alone, which PET-MAD quenched and r²SCAN relaxed. They are from PBE0 with 1/ε∞ of exact exchange, in one snapshot of PET-MAD's zero-point and 300 K vibrations. The channel's edges are HSE06's at r²SCAN's lattice, with the valence edge raised as spin–orbit coupling raises r²SCAN's. The code is our DFT code, but for the channel's lattice and spin–orbit shift and the glass's ε∞, which are VASP's.", "check_against_measurements": {"summary": "This method failed its check, against internal photoemission from one group on 12 channels and photoemission from seven groups on silicon. Between channels, a change in the insulator's conduction edge over the channel's valence edge was 0.68 eV off (root mean square), where 0.5 was allowed and predicting no change gives 0.70. A change of insulator was 0.69 eV off for electrons, against 0.64, and 0.87 for holes, against 0.92. Without silica, both were about twice as far off as predicting no change. Against internal photoemission, the conduction edges of insulators other than silica lay 0.5 eV too low on silicon, on average, and 0.5 eV too high on germanium. Barriers for holes were 0.7 eV too high on average, and Al₂O₃'s and HfO₂'s on silicon 0.9 to 2.3 eV too high. Nine of the alloy channels weren't compared, SiGe among them. The channel's gap, which the barrier for electrons subtracts, is unchecked, as are the density, the permittivity and the bonds.", "properties": {}}, "caveats": ["The potential feels no long-range field, and it sets where the ions near the interface end up, and so the interface's dipole. Melting eight pairs again in r²SCAN moved their mean barriers by up to 0.7 eV, and the standard errors leave that out.", "A stack has a gap if r²SCAN gives it over 0.3 eV at its one k-point. The others are averaged in, and the mean is unsound if they are the majority.", "By our own rule, a cell is partly crystallised if its cations' strongest Bragg peak is over half a perfect crystal's. Glassy ones have 0.15 to 0.4 of it, and some lie between.", "The hybrid's gaps of these glasses can miss those of real films by about 2 eV either way. Silica's is 9.9 eV against a measured 8.9 (Afanas'ev and Stesmans, 2000)."], "caution": "Some of these results are doubtful; see the notes after them.", "this_stack": {"electron_barrier_ev": 2.554, "hole_barrier_ev": 3.061, "r2scan_gap_at_one_k_point_ev": 0.082}, "mean_of_all_stacks": {"electron_barrier_ev": 2.218, "hole_barrier_ev": 3.394, "percent_with_a_gap": 80.0}, "partly_crystallised": false, "strongest_bragg_peak_of_the_cations": 0.187, "mean_atom_of_the_channel_faces": {"bonds_to_insulator_anions": 2.0, "bonds_to_insulator_cations": 0.0, "bonds_along_the_face": 0.125, "share_with_under_four_bonds": 0.0}, "largest_force_left_ev_angstrom": 0.242, "quench_ps": 13.8, "structure_from_learned_potential": {"lattice_angstrom": [[11.592, 0.0, 0.0], [0.0, 11.592, 0.0], [0.0, 0.0, 35.102]], "sites_fractional": [["Ge", 0.0008, 0.9884, 0.409], ["Ge", 0.1917, 0.1961, 0.4251], ["Ge", 0.971, 0.4729, 0.4185], ["Ge", 0.2651, 0.7741, 0.4088], ["Ge", 0.488, 0.9484, 0.4227], ["Ge", 0.7554, 0.2827, 0.4207], ["Ge", 0.496, 0.473, 0.4279], ["Ge", 0.7993, 0.7898, 0.4125], ["Ge", 0.1178, 0.3599, 0.3793], ["Sn", 0.3765, 0.1203, 0.3838], ["Ge", 0.1298, 0.8787, 0.3672], ["Sn", 0.3895, 0.6135, 0.3775], ["Ge", 0.6173, 0.3763, 0.3757], ["Sn", 0.8608, 0.1297, 0.3757], ["Ge", 0.6291, 0.8706, 0.3746], ["Sn", 0.8816, 0.6219, 0.3708], ["Ge", 0.9991, 0.252, 0.3321], ["Ge", 0.2559, 0.0056, 0.3311], ["Ge", 0.0073, 0.7533, 0.3285], ["Ge", 0.2448, 0.4894, 0.3352], ["Ge", 0.4992, 0.2488, 0.3341], ["Ge", 0.7414, 0.9964, 0.3312], ["Ge", 0.5067, 0.749, 0.3317], ["Ge", 0.7401, 0.495, 0.3312], ["Ge", 0.125, 0.125, 0.2903], ["Ge", 0.375, 0.375, 0.2903], ["Ge", 0.125, 0.625, 0.2903], ["Ge", 0.375, 0.875, 0.2903], ["Ge", 0.625, 0.125, 0.2903], ["Ge", 0.875, 0.375, 0.2903], ["Ge", 0.625, 0.625, 0.2903], ["Ge", 0.875, 0.875, 0.2903], ["Ge", 0.0041, 0.9959, 0.2504], ["Ge", 0.2459, 0.2541, 0.2504], ["Ge", 0.0041, 0.4959, 0.2504], ["Ge", 0.2459, 0.7541, 0.2504], ["Ge", 0.5041, 0.9959, 0.2504], ["Ge", 0.7459, 0.2541, 0.2504], ["Ge", 0.5041, 0.4959, 0.2504], ["Ge", 0.7459, 0.7541, 0.2504], ["Ge", 0.125, 0.375, 0.2078], ["Sn", 0.375, 0.125, 0.2078], ["Ge", 0.125, 0.875, 0.2078], ["Sn", 0.375, 0.625, 0.2078], ["Ge", 0.625, 0.375, 0.2078], ["Sn", 0.875, 0.125, 0.2078], ["Ge", 0.625, 0.875, 0.2078], ["Sn", 0.875, 0.625, 0.2078], ["Ge", 0.0041, 0.2541, 0.1651], ["Ge", 0.2459, 0.9959, 0.1651], ["Ge", 0.0041, 0.7541, 0.1651], ["Ge", 0.2459, 0.4959, 0.1651], ["Ge", 0.5041, 0.2541, 0.1651], ["Ge", 0.7459, 0.9959, 0.1651], ["Ge", 0.5041, 0.7541, 0.1651], ["Ge", 0.7459, 0.4959, 0.1651], ["Ge", 0.125, 0.125, 0.1252], ["Ge", 0.375, 0.375, 0.1252], ["Ge", 0.125, 0.625, 0.1252], ["Ge", 0.375, 0.875, 0.1252], ["Ge", 0.625, 0.125, 0.1252], ["Ge", 0.875, 0.375, 0.1252], ["Ge", 0.625, 0.625, 0.1252], ["Ge", 0.875, 0.875, 0.1252], ["Ge", 0.0021, 0.9997, 0.0878], ["Ge", 0.2559, 0.2484, 0.0864], ["Ge", 0.0032, 0.5006, 0.0836], ["Ge", 0.2408, 0.7549, 0.0833], ["Ge", 0.5059, 0.993, 0.0844], ["Ge", 0.743, 0.2607, 0.0843], ["Ge", 0.4933, 0.5033, 0.0845], ["Ge", 0.7509, 0.7485, 0.0857], ["Ge", 0.1417, 0.38, 0.048], ["Sn", 0.3853, 0.1281, 0.0406], ["Ge", 0.111, 0.8812, 0.0437], ["Sn", 0.3502, 0.6127, 0.0371], ["Ge", 0.6226, 0.3882, 0.0422], ["Sn", 0.8896, 0.1404, 0.0458], ["Ge", 0.6194, 0.8574, 0.044], ["Sn", 0.8782, 0.6297, 0.0366], ["Ge", 0.0482, 0.2468, 0.0006], ["Ge", 0.2638, 0.9718, 0.0057], ["Ge", 0.9647, 0.8041, 0.996], ["Ge", 0.2493, 0.4291, 0.9861], ["Ge", 0.4932, 0.2812, 0.9967], ["Ge", 0.7598, 0.9872, 0.0137], ["Ge", 0.5282, 0.7019, 0.9998], ["Ge", 0.694, 0.5504, 0.0015], ["O", 0.3752, 0.8484, 0.5497], ["O", 0.5439, 0.0475, 0.7984], ["O", 0.3752, 0.6491, 0.5946], ["O", 0.8337, 0.3105, 0.9152], ["O", 0.3984, 0.3953, 0.9833], ["O", 0.2903, 0.179, 0.6521], ["O", 0.1125, 0.1778, 0.6088], ["Ta", 0.8317, 0.2504, 0.6324], ["O", 0.2391, 0.6946, 0.5189], ["O", 0.9016, 0.8932, 0.7328], ["Ta", 0.295, 0.9025, 0.5915], ["O", 0.3242, 0.2128, 0.9244], ["O", 0.1009, 0.2535, 0.892], ["O", 0.5139, 0.6861, 0.679], ["Hf", 0.0404, 0.3673, 0.8541], ["Ta", 0.004, 0.7361, 0.605], ["Hf", 0.761, 0.9436, 0.601], ["O", 0.1887, 0.2988, 0.7038], ["O", 0.5759, 0.0904, 0.6264], ["O", 0.8527, 0.902, 0.9842], ["O", 0.3507, 0.8463, 0.9996], ["O", 0.36, 0.4325, 0.7232], ["O", 0.9846, 0.557, 0.9707], ["O", 0.3677, 0.4118, 0.4461], ["Ta", 0.9496, 0.911, 0.6839], ["Ta", 0.2637, 0.2283, 0.5911], ["O", 0.2823, 0.6472, 0.8457], ["O", 0.526, 0.7224, 0.5235], ["Ta", 0.6147, 0.3391, 0.5049], ["Hf", 0.0955, 0.6204, 0.932], ["O", 0.3113, 0.2081, 0.7667], ["O", 0.1721, 0.7127, 0.4439], ["O", 0.6275, 0.5972, 0.6038], ["O", 0.478, 0.73, 0.9526], ["O", 0.4832, 0.8331, 0.8091], ["O", 0.1649, 0.3101, 0.9678], ["O", 0.6211, 0.2981, 0.8696], ["O", 0.9277, 0.3324, 0.9852], ["Hf", 0.447, 0.2696, 0.889], ["Ta", 0.1166, 0.6382, 0.4866], ["O", 0.1802, 0.4876, 0.4939], ["O", 0.3984, 0.8602, 0.6292], ["Ta", 0.175, 0.1548, 0.9271], ["O", 0.8208, 0.1207, 0.6032], ["O", 0.6885, 0.2519, 0.4649], ["O", 0.2413, 0.6651, 0.684], ["O", 0.9958, 0.733, 0.5104], ["O", 0.5309, 0.6037, 0.829], ["O", 0.5116, 0.9634, 0.9493], ["O", 0.9669, 0.697, 0.8071], ["Hf", 0.1191, 0.1796, 0.6647], ["O", 0.147, 0.0274, 0.8954], ["O", 0.3463, 0.2261, 0.8462], ["O", 0.7945, 0.3918, 0.609], ["O", 0.406, 0.4387, 0.8816], ["O", 0.3468, 0.9202, 0.7551], ["Ta", 0.6049, 0.0845, 0.9355], ["O", 0.134, 0.2828, 0.8095], ["O", 0.8059, 0.1166, 0.8357], ["O", 0.4587, 0.3032, 0.5077], ["O", 0.8675, 0.3751, 0.4371], ["O", 0.14, 0.0319, 0.7869], ["O", 0.1196, 0.6286, 0.5904], ["Ta", 0.3695, 0.8505, 0.94], ["O", 0.767, 0.7122, 0.4554], ["O", 0.9015, 0.8506, 0.5859], ["O", 0.6593, 0.8281, 0.6237], ["O", 0.6283, 0.9795, 0.566], ["O", 0.9941, 0.5577, 0.4594], ["O", 0.9084, 0.8845, 0.4343], ["O", 0.6484, 0.2224, 0.5422], ["Ta", 0.8303, 0.7433, 0.5034], ["Hf", 0.0849, 0.8681, 0.8961], ["Hf", 0.3381, 0.3374, 0.6722], ["O", 0.9226, 0.9146, 0.8828], ["O", 0.3327, 0.4422, 0.8002], ["Hf", 0.2318, 0.3776, 0.7569], ["O", 0.7435, 0.8644, 0.519], ["O", 0.3006, 0.0603, 0.5839], ["O", 0.6076, 0.8357, 0.7497], ["Ta", 0.1136, 0.6723, 0.8267], ["O", 0.1434, 0.8495, 0.5992], ["O", 0.2221, 0.2515, 0.4702], ["Ta", 0.8964, 0.4336, 0.9453], ["O", 0.2376, 0.3772, 0.6215], ["O", 0.8852, 0.6206, 0.6026], ["O", 0.0211, 0.7793, 0.9496], ["O", 0.2303, 0.5415, 0.9538], ["O", 0.5706, 0.9334, 0.4638], ["O", 0.3219, 0.0062, 0.8267], ["O", 0.0073, 0.4743, 0.9045], ["O", 0.4029, 0.8763, 0.8888], ["O", 0.9633, 0.2623, 0.6603], ["O", 0.8789, 0.3344, 0.8433], ["O", 0.2681, 0.9992, 0.9555], ["Ta", 0.3881, 0.5319, 0.839], ["Hf", 0.5235, 0.7304, 0.6267], ["O", 0.2439, 0.2989, 0.5437], ["O", 0.1793, 0.7501, 0.7797], ["Ta", 0.7687, 0.2418, 0.8709], ["Hf", 0.5538, 0.9005, 0.5191], ["Ta", 0.5627, 0.7045, 0.786], ["O", 0.651, 0.9135, 0.8657], ["O", 0.0623, 0.0257, 0.6838], ["Hf", 0.8582, 0.7524, 0.7683], ["O", 0.0946, 0.0782, 0.4375], ["O", 0.0065, 0.7705, 0.6596], ["Hf", 0.0823, 0.6127, 0.7062], ["Hf", 0.389, 0.6003, 0.7033], ["O", 0.3785, 0.5022, 0.6554], ["O", 0.4987, 0.2764, 0.6802], ["O", 0.7879, 0.6296, 0.5361], ["O", 0.3831, 0.5084, 0.525], ["Ta", 0.7514, 0.534, 0.5806], ["Ta", 0.5062, 0.9563, 0.7579], ["O", 0.6794, 0.4436, 0.5418], ["O", 0.1536, 0.8477, 0.8425], ["O", 0.0621, 0.692, 0.88], ["O", 0.7399, 0.0989, 0.904], ["O", 0.7519, 0.5025, 0.9561], ["Ta", 0.7991, 0.9615, 0.8518], ["O", 0.4267, 0.2483, 0.5931], ["O", 0.2254, 0.7774, 0.9268], ["O", 0.3637, 0.8618, 0.4352], ["O", 0.4653, 0.046, 0.524], ["O", 0.6869, 0.0829, 0.9826], ["O", 0.5891, 0.4679, 0.4674], ["O", 0.7169, 0.6612, 0.7799], ["O", 0.9349, 0.6657, 0.7268], ["Ta", 0.5853, 0.1483, 0.6739], ["O", 0.085, 0.5212, 0.6603], ["Hf", 0.4906, 0.9645, 0.8503], ["Ta", 0.2473, 0.1609, 0.8102], ["Ta", 0.3854, 0.6606, 0.5404], ["O", 0.454, 0.6376, 0.7556], ["O", 0.133, 0.5106, 0.7467], ["Ta", 0.2277, 0.9028, 0.7947], ["O", 0.5413, 0.2359, 0.9486], ["Hf", 0.5287, 0.1313, 0.5662], ["O", 0.7334, 0.2164, 0.6744], ["O", 0.1022, 0.511, 0.8314], ["O", 0.818, 0.8827, 0.8075], ["O", 0.5435, 0.0456, 0.7134], ["O", 0.0717, 0.1234, 0.9705], ["O", 0.8251, 0.9624, 0.6579], ["Hf", 0.2233, 0.5503, 0.6282], ["O", 0.5111, 0.1011, 0.8869], ["Ta", 0.3022, 0.3738, 0.4971]]}, "structure_after_r2scan": {"lattice_angstrom": [[11.592, 0.0, 0.0], [0.0, 11.592, 0.0], [0.0, 0.0, 35.102]], "sites_fractional": [["Ge", 0.0089, 0.0026, 0.4049], ["Ge", 0.1966, 0.2115, 0.4225], ["Ge", 0.9712, 0.4784, 0.4158], ["Ge", 0.2585, 0.7829, 0.4107], ["Ge", 0.4851, 0.9611, 0.4186], ["Ge", 0.7532, 0.2867, 0.4219], ["Ge", 0.4895, 0.4721, 0.4261], ["Ge", 0.8065, 0.8052, 0.4185], ["Ge", 0.1179, 0.3661, 0.3771], ["Sn", 0.3739, 0.128, 0.381], ["Ge", 0.1312, 0.8813, 0.3653], ["Sn", 0.3837, 0.621, 0.3791], ["Ge", 0.6154, 0.3786, 0.3752], ["Sn", 0.8579, 0.1373, 0.3747], ["Ge", 0.6324, 0.8733, 0.3756], ["Sn", 0.8736, 0.6333, 0.3734], ["Ge", 0.9994, 0.2553, 0.3315], ["Ge", 0.257, 0.0068, 0.3298], ["Ge", 0.0055, 0.7533, 0.3289], ["Ge", 0.2464, 0.4932, 0.3347], ["Ge", 0.5019, 0.2513, 0.3328], ["Ge", 0.7424, 0.9975, 0.3312], ["Ge", 0.5086, 0.7496, 0.3328], ["Ge", 0.7411, 0.4983, 0.3322], ["Ge", 0.125, 0.125, 0.2903], ["Ge", 0.375, 0.375, 0.2903], ["Ge", 0.125, 0.625, 0.2903], ["Ge", 0.375, 0.875, 0.2903], ["Ge", 0.625, 0.125, 0.2903], ["Ge", 0.875, 0.375, 0.2903], ["Ge", 0.625, 0.625, 0.2903], ["Ge", 0.875, 0.875, 0.2903], ["Ge", 0.0041, 0.9959, 0.2504], ["Ge", 0.2459, 0.2541, 0.2504], ["Ge", 0.0041, 0.4959, 0.2504], ["Ge", 0.2459, 0.7541, 0.2504], ["Ge", 0.5041, 0.9959, 0.2504], ["Ge", 0.7459, 0.2541, 0.2504], ["Ge", 0.5041, 0.4959, 0.2504], ["Ge", 0.7459, 0.7541, 0.2504], ["Ge", 0.125, 0.375, 0.2078], ["Sn", 0.375, 0.125, 0.2078], ["Ge", 0.125, 0.875, 0.2078], ["Sn", 0.375, 0.625, 0.2078], ["Ge", 0.625, 0.375, 0.2078], ["Sn", 0.875, 0.125, 0.2078], ["Ge", 0.625, 0.875, 0.2078], ["Sn", 0.875, 0.625, 0.2078], ["Ge", 0.0041, 0.2541, 0.1651], ["Ge", 0.2459, 0.9959, 0.1651], ["Ge", 0.0041, 0.7541, 0.1651], ["Ge", 0.2459, 0.4959, 0.1651], ["Ge", 0.5041, 0.2541, 0.1651], ["Ge", 0.7459, 0.9959, 0.1651], ["Ge", 0.5041, 0.7541, 0.1651], ["Ge", 0.7459, 0.4959, 0.1651], ["Ge", 0.125, 0.125, 0.1252], ["Ge", 0.375, 0.375, 0.1252], ["Ge", 0.125, 0.625, 0.1252], ["Ge", 0.375, 0.875, 0.1252], ["Ge", 0.625, 0.125, 0.1252], ["Ge", 0.875, 0.375, 0.1252], ["Ge", 0.625, 0.625, 0.1252], ["Ge", 0.875, 0.875, 0.1252], ["Ge", 0.0015, 0.9988, 0.0871], ["Ge", 0.2549, 0.249, 0.0853], ["Ge", 0.0044, 0.4986, 0.0831], ["Ge", 0.2431, 0.7518, 0.0828], ["Ge", 0.5063, 0.9917, 0.0835], ["Ge", 0.745, 0.2579, 0.0835], ["Ge", 0.4924, 0.5005, 0.0841], ["Ge", 0.7515, 0.7474, 0.0851], ["Ge", 0.1327, 0.3701, 0.0452], ["Sn", 0.3802, 0.1215, 0.0379], ["Ge", 0.1103, 0.8761, 0.0427], ["Sn", 0.3446, 0.602, 0.0365], ["Ge", 0.6206, 0.3838, 0.0412], ["Sn", 0.8848, 0.1311, 0.043], ["Ge", 0.6177, 0.853, 0.0426], ["Sn", 0.8757, 0.6244, 0.0357], ["Ge", 0.0444, 0.2292, 0.9975], ["Ge", 0.2581, 0.9645, 0.0029], ["Ge", 0.9705, 0.7911, 0.9939], ["Ge", 0.2415, 0.4144, 0.9843], ["Ge", 0.4883, 0.2768, 0.9948], ["Ge", 0.7634, 0.9723, 0.0111], ["Ge", 0.5222, 0.694, 0.0008], ["Ge", 0.6905, 0.5457, 0.0011], ["O", 0.3784, 0.8736, 0.5403], ["O", 0.5493, 0.0308, 0.7955], ["O", 0.4328, 0.6579, 0.5738], ["O", 0.8178, 0.302, 0.9111], ["O", 0.3922, 0.3853, 0.9788], ["O", 0.2645, 0.1687, 0.6503], ["O", 0.0943, 0.1628, 0.6057], ["Ta", 0.819, 0.2474, 0.6256], ["O", 0.2346, 0.7104, 0.517], ["O", 0.8362, 0.9254, 0.7259], ["Ta", 0.292, 0.9162, 0.5819], ["O", 0.3198, 0.1976, 0.9198], ["O", 0.0924, 0.2374, 0.8899], ["O", 0.494, 0.6815, 0.6703], ["Hf", 0.0314, 0.3514, 0.8525], ["Ta", 0.0118, 0.747, 0.5926], ["Hf", 0.7486, 0.9497, 0.588], ["O", 0.1727, 0.2912, 0.7023], ["O", 0.5233, 0.0962, 0.6276], ["O", 0.8563, 0.8859, 0.9824], ["O", 0.3432, 0.8387, 0.9957], ["O", 0.3443, 0.4264, 0.7183], ["O", 0.97, 0.5502, 0.9651], ["O", 0.3617, 0.4028, 0.4409], ["Ta", 0.9206, 0.9024, 0.6814], ["Ta", 0.2348, 0.2379, 0.591], ["O", 0.2752, 0.6306, 0.8329], ["O", 0.5156, 0.7664, 0.4996], ["Ta", 0.6176, 0.3489, 0.5054], ["Hf", 0.0837, 0.6046, 0.9272], ["O", 0.3042, 0.1983, 0.7631], ["O", 0.1608, 0.7316, 0.4458], ["O", 0.6387, 0.5856, 0.6077], ["O", 0.4762, 0.7215, 0.9523], ["O", 0.4982, 0.8115, 0.805], ["O", 0.1687, 0.2854, 0.9667], ["O", 0.6123, 0.2841, 0.8631], ["O", 0.929, 0.32, 0.9796], ["Hf", 0.441, 0.2546, 0.8847], ["Ta", 0.1095, 0.6442, 0.4882], ["O", 0.1746, 0.4965, 0.4963], ["O", 0.3808, 0.8488, 0.6186], ["Ta", 0.1711, 0.1368, 0.9239], ["O", 0.811, 0.1213, 0.5944], ["O", 0.695, 0.2551, 0.4679], ["O", 0.2271, 0.659, 0.6914], ["O", 0.9902, 0.7147, 0.52], ["O", 0.533, 0.5779, 0.824], ["O", 0.4965, 0.9603, 0.9472], ["O", 0.9773, 0.6849, 0.7871], ["Hf", 0.0967, 0.1709, 0.6635], ["O", 0.1523, 0.0151, 0.8878], ["O", 0.3467, 0.2089, 0.8411], ["O", 0.7984, 0.3914, 0.6025], ["O", 0.3937, 0.4229, 0.8767], ["O", 0.3634, 0.8993, 0.7518], ["Ta", 0.598, 0.0739, 0.9331], ["O", 0.1298, 0.2666, 0.8076], ["O", 0.8128, 0.1053, 0.8329], ["O", 0.4538, 0.3277, 0.5091], ["O", 0.8681, 0.38, 0.4341], ["O", 0.1486, 0.0137, 0.7793], ["O", 0.1264, 0.6291, 0.5987], ["Ta", 0.3678, 0.837, 0.938], ["O", 0.7879, 0.7545, 0.4656], ["O", 0.8884, 0.8478, 0.5686], ["O", 0.6474, 0.829, 0.6079], ["O", 0.5981, 0.0143, 0.5661], ["O", 0.9999, 0.5643, 0.4557], ["O", 0.9203, 0.9036, 0.4317], ["O", 0.6224, 0.2523, 0.5497], ["Ta", 0.8249, 0.7767, 0.5176], ["Hf", 0.093, 0.8548, 0.8913], ["Hf", 0.3254, 0.3253, 0.6676], ["O", 0.9277, 0.9081, 0.8833], ["O", 0.3389, 0.4217, 0.7951], ["Hf", 0.2235, 0.3652, 0.7538], ["O", 0.7281, 0.9068, 0.525], ["O", 0.3059, 0.0791, 0.5796], ["O", 0.6413, 0.8215, 0.751], ["Ta", 0.1045, 0.6555, 0.8202], ["O", 0.1404, 0.8575, 0.581], ["O", 0.2172, 0.2647, 0.4685], ["Ta", 0.8839, 0.4225, 0.9428], ["O", 0.1822, 0.368, 0.6257], ["O", 0.8955, 0.6198, 0.5909], ["O", 0.0263, 0.7677, 0.9467], ["O", 0.2123, 0.5201, 0.9498], ["O", 0.567, 0.981, 0.4593], ["O", 0.3262, 0.988, 0.8221], ["O", 0.9937, 0.46, 0.9008], ["O", 0.41, 0.8566, 0.8861], ["O", 0.9465, 0.2572, 0.6557], ["O", 0.8717, 0.3229, 0.8389], ["O", 0.2552, 0.9851, 0.9518], ["Ta", 0.3849, 0.5149, 0.8335], ["Hf", 0.5217, 0.7249, 0.6177], ["O", 0.24, 0.3096, 0.5428], ["O", 0.184, 0.7381, 0.7691], ["Ta", 0.7612, 0.2313, 0.8667], ["Hf", 0.5411, 0.9414, 0.5142], ["Ta", 0.5782, 0.6799, 0.7834], ["O", 0.6549, 0.8963, 0.8625], ["O", 0.0346, 0.018, 0.6817], ["Hf", 0.8378, 0.7824, 0.762], ["O", 0.1021, 0.0917, 0.4329], ["O", 0.9928, 0.7934, 0.6416], ["Hf", 0.0835, 0.6377, 0.725], ["Hf", 0.3834, 0.593, 0.6994], ["O", 0.341, 0.4994, 0.6513], ["O", 0.4755, 0.2601, 0.6866], ["O", 0.7388, 0.668, 0.5398], ["O", 0.3885, 0.538, 0.5036], ["Ta", 0.7573, 0.5389, 0.5783], ["Ta", 0.5234, 0.9348, 0.756], ["O", 0.7079, 0.4554, 0.5331], ["O", 0.1511, 0.8293, 0.8348], ["O", 0.0532, 0.6816, 0.8731], ["O", 0.7332, 0.0849, 0.8983], ["O", 0.7395, 0.4876, 0.956], ["Ta", 0.8028, 0.9564, 0.8538], ["O", 0.3925, 0.2788, 0.6036], ["O", 0.2268, 0.7627, 0.9202], ["O", 0.3618, 0.8759, 0.4327], ["O", 0.4517, 0.0855, 0.5197], ["O", 0.6938, 0.0564, 0.9754], ["O", 0.5884, 0.4652, 0.4638], ["O", 0.7349, 0.6466, 0.7768], ["O", 0.9506, 0.7518, 0.7149], ["Ta", 0.5684, 0.1408, 0.6737], ["O", 0.0451, 0.5381, 0.6803], ["Hf", 0.4932, 0.9455, 0.8478], ["Ta", 0.2433, 0.1452, 0.8063], ["Ta", 0.3972, 0.6856, 0.5234], ["O", 0.4805, 0.6223, 0.7474], ["O", 0.1248, 0.5048, 0.7572], ["Ta", 0.2358, 0.8861, 0.7892], ["O", 0.539, 0.2241, 0.9466], ["Hf", 0.494, 0.1552, 0.5683], ["O", 0.7095, 0.218, 0.6641], ["O", 0.0894, 0.4987, 0.8317], ["O", 0.835, 0.8758, 0.8089], ["O", 0.5538, 0.0235, 0.7111], ["O", 0.0618, 0.1073, 0.9651], ["O", 0.8151, 0.9472, 0.6451], ["Hf", 0.1673, 0.5368, 0.6428], ["O", 0.5084, 0.0854, 0.8828], ["Ta", 0.3016, 0.385, 0.4951]]}, "definitions": "The barrier for holes is the channel's valence edge less the insulator's, and that for electrons is the insulator's conduction edge less the channel's. By our own rule, the glass's valence edge passes over one filled level for every 20 anions, which in oxides usually puts it 0.2 to 0.7 eV under the highest, and with nitrogen can put it further. Its conduction edge passes over up to as many empty levels that are spread over fewer than ten atoms.", "notes_on_the_results": {"caveats": ["The channel has next to no gap in this calculation, and any that the real one has would lower the barrier for electrons."]}, "run_times": ["r²SCAN and HSE06 on the channel's crystal in our DFT code (8 atoms): 55 s on 16 vCPUs (Intel Xeon).", "melt, quench and vibrations of the glass with PET-MAD, 6 runs (99 atoms): 2,014 to 2,420 s each on 4 vCPUs (AMD EPYC).", "r²SCAN relaxation of the glass in our DFT code, 6 runs (99 atoms): 110 to 450 s each on 16 vCPUs (AMD EPYC, Intel Xeon).", "levels of the glass in our DFT code, once with HSE06 and twice with dielectric-dependent PBE0, 6 runs (99 atoms): 310 to 580 s each on 16 vCPUs (AMD EPYC, Intel Xeon).", "melt and quench of the insulator on the channel with PET-MAD, 10 runs (236 atoms): 723 to 1,510 s each on 16 vCPUs (AMD EPYC).", "r²SCAN relaxation of the stack in our DFT code, 10 runs (236 atoms): 329 to 1,243 s each on 16 vCPUs (Intel Xeon)."]}